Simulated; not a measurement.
{"material": "amorphous Si₂N₂O", "defect": "Ba in place of Si", "method": "These results are calculated by density functional theory, in the hybrid HSE06 unless a key names another functional. The film is modelled by 6 periodic cells, with no surface, which were chosen from 32 for a low energy, a wide gap and few dangling bonds. First the learned potential PET-MAD-S 1.6 quenched 1 from the melt at about 60 K/ps, with springs to keep hot anions from pairing; learned NEP potentials quenched 5 from the melt at about 4 K/ps and a chosen density, with springs against gas molecules, and the learned PET-MAD-S 1.6 annealed those. r²SCAN then aged each by keeping whichever of over 100 local disturbances lowered it, and r²SCAN+rVV10 relaxed it to zero stress. Plain r²SCAN then relaxed its atoms once more. Each site is a random Si atom of a cell. The film only relaxes about the defect, and isn't melted or annealed with it, so an impurity that was there during growth may be bonded otherwise. Our plane-wave PAW DFT code relaxed each charge at fixed volume and spin, first in r²SCAN (500 eV) from distorted starts and from the neighbouring charges' structures, and then in HSE06 (450 eV) from the best of those, at the k-point (¼, ¼, ¼), with Γ too for the band edges. Spin–orbit coupling and zero-point motion are left out. Charged cells have Kumagai and Oba's correction, and vertical levels that of Gake et al., both in our own code, with the film's dielectric constants from perturbation theory in r²SCAN, at Γ in one to three of its cells.", "known_error": "In our tests, mostly on vacancies, H and main-group guests in oxides and nitrides, a site's thermodynamic level in HSE06 moved by 0.05 eV in VASP at the same structures (root mean square), by 0.2 in a cell four times as large, and by 0.2 with 60% more starts, which moved a mean of six sites by 0.1. Most hardly moved, and a few by 1 eV or more. Those starts moved HSE06's vertical levels by 0.4 eV, and formation energies in both HSE06 and r²SCAN by 0.2, apart from two sites in Si₃N₄. Where we compared them, HSE06's gaps of such cells lay from about 1.5 eV under measured ones (SiO₂ and AlN) to about 1 over (Nb₂O₅), so whether a level near an edge is in a real film's gap isn't settled.", "check_against_measurements": "We found no measured level of an identified defect in an amorphous nitride. In HSE06, eleven vertical levels in amorphous oxides were 0.9 eV from measured absorption, photoemission and detrapping energies (root mean square), which misses our bar of 0.6, though an absorption also has the attraction that these leave out. The error in a change was 1.2 eV, against 2.1 for predicting none. HSE06's thermodynamic levels in two silicate glasses failed against redox potentials in melts: under 80% of pairs were in order, and changes were worse than predicting none. A melt compensates each charge and these cells don't, and the errors follow the defect's charge, by about 1 eV for each unit.", "definitions": "A level is the Fermi level at which two relaxed charges are equal in energy, whatever barrier lies between them. A vertical level keeps the atoms of its first charge, and has no attraction between electron and hole. Each method's edges are its own highest filled and lowest empty levels of the same cell with nothing added. They can be tail states, and they and the film's own traps can lie on the miscoordinated atoms that a fast quench leaves. U is the level at which a charge gains an electron less that at which it loses one. It is given only at sites where every carrier is on or beside the defect, and the spin on the Ba changes in both steps with no bond between anions made or broken, so its mean needn't be the difference of the mean levels. A carrier counts as spread if under about half of it lies in a sphere of 15 atoms' volume. So small a cell can't hold a shallow, hydrogen-like state. A state with no unpaired electron is spin-restricted. Each method has its own state of each charge, which is the lowest that it found, except that one with a spread carrier has to be 0.7 eV lower to count, and one with a carrier trapped elsewhere 0.5 eV. Charges that weren't tried can be lower, as the film itself can trap further carriers. A bond is any contact within 0.45 Å of the covalent radii's sum that no third atom bridges at over 80°. Formation energies have the Fermi level at the method's own valence edge, and exchange atoms with bcc Ba and Si. They leave out what the glass itself gained, where undoing the defect shows a gain. If the Ba held all the change, its formal valence would be the charge plus 4. An atom's spin or share is that in its Voronoi cell.", "charges_tried": ["0", "−1", "−2"], "site": "5 of 6", "place_angstrom": [7.42, 7.27, 5.51], "bonds_of_the_Si_that_was_there_in_r2scan": "N at 1.73, N at 1.74, N at 1.75, N at 1.76 Å", "the_host_cells_atoms_by_number_of_bonds_in_r2scan": {"N": {"2": 1, "3": 41, "4": 2}, "O": {"2": 22}, "Si": {"4": 43, "5": 1}}, "structure_before_relaxing_made_from_the_r2scan_host": {"lattice_angstrom": [[11.337, 0.254, -0.166], [0.25, 10.984, -0.148], [-0.163, -0.148, 10.613]], "positions_angstrom": {"N1": [8.77, 9.13, 2.86], "N2": [8.17, 6.69, 4.06], "N3": [2.21, 6.44, 2.21], "N4": [10.74, 3.15, 1.56], "N5": [10.92, 9.67, 0.27], "N6": [0.51, 2.91, 10.1], "N7": [9.17, 7.46, 9.51], "N8": [11.46, 5.09, 3.51], "N9": [9.17, 4.62, 10.14], "N10": [5.64, 9.97, 2.73], "N11": [2.77, 4.83, 10.33], "N12": [8.68, 7.69, 6.68], "N13": [3.48, 1.18, 2.65], "N14": [6.34, 8.63, 5.38], "N15": [10.79, 10.63, 2.88], "N16": [7.32, 0.22, 6.13], "N17": [9.13, 4.55, 5.44], "N18": [8.39, 0.29, 0.86], "N19": [7.36, 4.24, 8.06], "N20": [2.13, 9.41, 2.17], "N21": [6.39, 2.25, 1.66], "N22": [6.63, 4.73, 0.22], "N23": [3.69, 10.61, 0.24], "N24": [2.83, 3.4, 8.26], "N25": [6.66, 5.74, 5.85], "N26": [4.66, 9.15, 8.93], "N27": [-0.02, 8.02, 7.86], "N28": [7.24, 9.33, 8.19], "N29": [7.6, 2.59, 5.81], "N30": [10.2, 1.32, 5.37], "N31": [10.31, 1.21, 9.96], "N32": [4.44, 4.2, 2.03], "N33": [9.78, 2.94, 7.61], "N34": [3.45, 2.3, 0.21], "N35": [5.73, 0.41, 10.11], "N36": [-0.3, 5.66, 1.09], "N37": [4.19, 8.08, 0.94], "N38": [4.15, 10.43, 4.59], "N39": [1.0, 0.55, 1.45], "N40": [5.65, 1.64, 4.31], "N41": [7.08, 4.03, 3.27], "N42": [8.21, 1.09, 3.54], "N43": [3.41, 0.74, 8.56], "N44": [2.04, 3.66, 2.07], "O45": [8.64, 6.83, 1.38], "O46": [0.62, 1.98, 3.82], "O47": [2.84, 9.79, 6.75], "O48": [6.75, 6.8, 8.35], "O49": [4.02, 7.91, 3.65], "O50": [6.67, 9.06, 0.22], "O51": [5.06, 2.29, 6.97], "O52": [0.52, 1.46, 7.72], "O53": [2.27, 8.54, 9.3], "O54": [2.73, 1.44, 6.12], "O55": [5.36, 10.58, 6.89], "O56": [0.43, 7.13, 10.02], "O57": [11.25, 7.84, 2.88], "O58": [0.29, 3.57, 5.98], "O59": [11.05, 6.5, 5.73], "O60": [10.46, 8.98, 5.14], "O61": [1.41, 10.69, 4.75], "O62": [4.72, 5.31, 7.98], "O63": [9.66, 9.9, 8.8], "O64": [2.25, 6.2, 8.05], "O65": [7.69, 2.3, 9.94], "O66": [6.42, 7.59, 2.35], "Si67": [3.5, 2.73, 1.89], "Si68": [10.39, 7.86, 6.36], "Si69": [8.01, 7.57, 2.63], "Si70": [0.58, 3.35, 2.93], "Si71": [7.11, 1.43, 0.35], "Si72": [10.76, 5.04, 5.11], "Si73": [2.3, 3.22, 9.9], "Si74": [8.93, 10.81, 2.35], "Si75": [6.29, 5.47, 7.53], "Si76": [9.74, 10.73, 10.17], "Si77": [7.59, 3.95, 9.79], "Si78": [2.58, -0.01, 1.77], "Si79": [4.69, 0.44, 3.59], "Si80": [3.08, 7.94, 2.29], "Si81": [6.16, 4.05, 1.64], "Si82": [10.33, 8.99, 3.55], "Si83": [6.17, 1.63, 5.98], "Si84": [8.44, 3.68, 6.85], "Si85": [0.15, 1.75, 0.7], "Si86": [1.32, 7.36, 8.69], "Si87": [10.75, 4.36, 0.34], "Si88": [8.49, 1.17, 5.27], "Si89": [0.49, 6.15, 2.53], "Si90": [9.52, 6.41, 0.11], "Si91": [6.78, 9.85, 6.6], "Si92": [10.94, 2.48, 6.42], "Si93": [6.19, 9.74, 9.46], "Si94": [2.82, 10.85, 5.51], "Si95": [10.83, 2.22, 8.73], "Si96": [6.92, 2.29, 3.3], "Si97": [4.01, 0.77, 10.15], "Si98": [7.69, 5.04, 4.53], "Si99": [-0.05, 0.58, 4.32], "Si100": [3.54, 8.89, 10.19], "Si101": [3.5, 2.04, 7.45], "Si102": [8.02, 7.8, 8.29], "Si103": [5.09, 9.05, 4.19], "Si104": [0.59, 9.96, 1.65], "Si105": [10.56, 8.5, 9.36], "Si106": [3.0, 5.06, 1.48], "Si107": [4.04, 10.19, 7.76], "Si108": [3.27, 5.05, 8.63], "Si109": [5.71, 8.76, 1.49], "Ba110": [7.42, 7.27, 5.51]}}, "gap_in_hse06_ev": 4.71, "gap_in_r2scan_ev": 3.81, "levels": [{"charges": "0/−1", "above_valence_edge_in_hse06_ev": 0.75, "below_conduction_edge_in_hse06_ev": 3.96, "above_valence_edge_in_r2scan_ev": -0.19, "notes_on_hse06": ["Here a carrier lies mainly on the film's atoms beyond the defect's first neighbours at charge −1, in a trap that the film has anyway or that the defect made."]}, {"charges": "−1/−2", "above_valence_edge_in_hse06_ev": 1.34, "below_conduction_edge_in_hse06_ev": 3.37, "above_valence_edge_in_r2scan_ev": 0.86, "notes_on_hse06": ["Here a carrier lies mainly on the film's atoms beyond the defect's first neighbours at charge −1, in a trap that the film has anyway or that the defect made."]}], "states_in_hse06": [{"charge": "0", "unpaired_electrons": 0, "carriers": "on or beside the defect", "lowest_of_the_charges_tried_at_fermi_levels": "below 0.75 eV", "formation_energy_in_r2scan_ev": 3.61, "bonds_of_the_added_Ba": "N at 2.46, N at 2.66, O at 2.75, O at 2.96 Å", "new_bonds_between_anions": ["N25–N41 at 1.53 Å"], "other_minima": [{"uncorrected_energy_over_this_in_hse06_ev": 0.46, "unpaired_electrons": 0, "carriers": "some trapped elsewhere in the film"}], "unpaired_electrons_tried_in_either_method": [0, 2], "starts": {"HSE06": 3, "r²SCAN": 17}, "largest_force_ev_per_angstrom": 0.039, "relaxed_positions_of_atoms_that_moved_over_0.15_angstrom": {"N2": [8.69, 6.56, 3.78], "N7": [9.31, 7.38, 9.46], "N11": [2.58, 4.83, 10.38], "N14": [6.03, 8.52, 5.47], "N16": [7.95, -0.59, 5.75], "N17": [8.97, 4.47, 5.5], "N22": [6.6, 4.62, -0.06], "N24": [2.66, 3.49, 8.26], "N25": [6.3, 4.82, 4.39], "N26": [4.75, 9.37, 8.77], "N29": [7.48, 2.15, 6.12], "N38": [4.07, 10.5, 4.47], "N41": [6.92, 4.04, 3.23], "N43": [3.56, 0.93, 8.46], "O45": [8.47, 6.86, 1.15], "O47": [3.1, 9.93, 6.71], "O48": [6.81, 6.71, 8.76], "O51": [4.8, 2.74, 6.73], "O53": [2.43, 8.5, 9.14], "O55": [5.61, 11.2, 6.64], "O59": [10.94, 6.4, 5.93], "O60": [10.58, 8.85, 5.14], "O62": [4.66, 5.39, 8.47], "O65": [7.84, 2.17, 9.98], "Si75": [6.2, 5.26, 8.98], "Si77": [7.83, 3.74, 9.75], "Si83": [5.83, 1.64, 6.04], "Si84": [8.25, 3.52, 6.86], "Si88": [8.43, 0.87, 5.32], "Si91": [7.45, 9.13, 6.32], "Si98": [7.93, 5.24, 4.36], "Si100": [3.64, 8.98, 10.03], "Si101": [3.37, 2.21, 7.37], "Si107": [4.38, 10.49, 7.53], "Si108": [3.08, 5.09, 8.76], "Ba110": [4.7, 6.22, 5.63]}}, {"charge": "−1", "unpaired_electrons": 1, "carriers": "some trapped elsewhere in the film", "lowest_of_the_charges_tried_at_fermi_levels": "above 0.75 eV and below 1.34 eV", "formation_energy_in_r2scan_ev": 3.42, "correction_included_in_hse06_ev": 0.18, "bonds_of_the_added_Ba": "N at 2.44, O at 2.86, N at 2.93, O at 3.23 Å", "atoms_with_most_spin": [{"atom": "N16", "spin": 0.73, "from_the_added_atom_angstrom": 6.6, "bonds": "Si at 1.67, Si at 1.69 Å"}, {"atom": "N14", "spin": 0.15, "from_the_added_atom_angstrom": 3.9, "bonds": "Si at 1.64, Si at 1.68 Å"}], "unpaired_electrons_tried_in_either_method": [1], "starts": {"HSE06": 3, "r²SCAN": 15}, "largest_force_ev_per_angstrom": 0.042, "relaxed_positions_of_atoms_that_moved_over_0.15_angstrom": {"N2": [8.44, 6.43, 3.91], "N12": [8.72, 7.86, 6.71], "N14": [6.18, 8.68, 5.36], "N16": [8.08, -0.62, 5.76], "N17": [8.97, 4.35, 5.51], "N19": [7.28, 4.11, 8.14], "N23": [3.66, 10.68, 0.1], "N24": [2.7, 3.49, 8.23], "N25": [6.43, 5.33, 5.84], "N26": [4.78, 9.37, 8.77], "N29": [7.49, 2.08, 6.15], "N38": [4.06, 10.46, 4.44], "N41": [6.94, 4.0, 3.39], "N43": [3.57, 0.92, 8.46], "O45": [8.62, 6.99, 1.26], "O47": [3.11, 9.93, 6.71], "O48": [6.87, 6.66, 8.39], "O51": [4.8, 2.71, 6.7], "O53": [2.44, 8.51, 9.13], "O55": [5.63, 11.17, 6.67], "O56": [0.55, 7.22, 10.04], "O59": [10.92, 6.38, 5.87], "O60": [10.68, 8.85, 5.11], "O65": [7.76, 2.31, 10.08], "Si72": [10.56, 5.0, 5.12], "Si83": [5.83, 1.59, 6.07], "Si84": [8.28, 3.46, 6.91], "Si88": [8.49, 0.93, 5.29], "Si91": [7.49, 9.09, 6.33], "Si93": [6.32, 9.79, 9.37], "Si98": [7.66, 5.16, 4.64], "Si100": [3.66, 8.99, 10.02], "Si101": [3.38, 2.19, 7.37], "Si107": [4.39, 10.47, 7.54], "Ba110": [4.23, 5.32, 4.79]}}, {"charge": "−2", "unpaired_electrons": 0, "lowest_of_the_charges_tried_at_fermi_levels": "above 1.34 eV", "formation_energy_in_r2scan_ev": 4.28, "correction_included_in_hse06_ev": 0.12, "bonds_of_the_added_Ba": "N at 2.43, O at 2.71, N at 3.05, O at 3.17 Å", "unpaired_electrons_tried_in_either_method": [0], "starts": {"HSE06": 2, "r²SCAN": 9}, "largest_force_ev_per_angstrom": 0.019, "relaxed_positions_of_atoms_that_moved_over_0.15_angstrom": {"N2": [8.44, 6.44, 3.9], "N12": [8.7, 7.84, 6.7], "N14": [6.07, 8.56, 5.45], "N16": [8.02, -0.6, 5.76], "N17": [8.99, 4.35, 5.51], "N19": [7.29, 4.09, 8.15], "N25": [6.47, 5.29, 5.86], "N26": [4.77, 9.36, 8.78], "N29": [7.51, 2.09, 6.14], "N38": [4.06, 10.46, 4.45], "N41": [6.97, 3.99, 3.39], "N43": [3.57, 0.91, 8.47], "O45": [8.6, 6.97, 1.25], "O47": [3.09, 9.93, 6.72], "O48": [6.87, 6.64, 8.4], "O51": [4.83, 2.68, 6.72], "O53": [2.43, 8.51, 9.15], "O55": [5.62, 11.15, 6.68], "O59": [10.93, 6.38, 5.87], "O60": [10.68, 8.84, 5.11], "O65": [7.77, 2.3, 10.09], "Si72": [10.58, 5.0, 5.14], "Si83": [5.87, 1.56, 6.07], "Si84": [8.28, 3.45, 6.9], "Si88": [8.48, 0.85, 5.32], "Si91": [7.47, 9.12, 6.28], "Si93": [6.32, 9.77, 9.38], "Si100": [3.65, 8.99, 10.03], "Si101": [3.4, 2.18, 7.38], "Si107": [4.38, 10.46, 7.55], "Ba110": [4.29, 5.54, 4.84]}}]}